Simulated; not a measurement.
{"formula": "LiNbSiO5", "space_group": "C2/c", "property": "band gap", "method": {"name": "HSE06, without phonons or spin–orbit coupling, but for the values that name the coupling", "program": "dft"}, "notes": ["Coordinates of k are in the reciprocal axes of the conventional cell."], "structure": {"cell": {"a": 7.436, "b": 7.953, "c": 7.422, "beta": 119.15}, "sites": [["Li", "4e", 0, 0.3163, 0.25], ["Nb", "4a", 0, 0, 0], ["Si", "4e", 0, 0.6419, 0.25], ["O", "4e", 0, 0.0753, 0.25], ["O", "8f", 0.0129, 0.2393, 0.5782], ["O", "8f", 0.1932, 0.4881, 0.8537]], "relaxed_in": "r²SCAN", "starting_structure": "a calculated one from the Alexandria database"}, "values": {"band_gap_eV": 4.56, "gap_type": "direct", "valence_top_at": "zone-boundary point k = (0.5, 0.5, 0)", "conduction_bottom_at": "zone-boundary point k = (0.5, 0.5, 0)", "least_direct_gap_eV": 4.56, "band_gap_with_spin_orbit_eV": 4.56}, "ground_state": {"method": "r²SCAN", "program": "dft", "energy_above_hull_meV_per_atom": 11, "band_gap_eV": 3.52, "magnetic_order": "none"}, "notes_on_the_results": {"notes": ["Spin–orbit coupling doesn't change the gap in r²SCAN on this structure, and so is taken not to change HSE06's."], "on_the_method": {"known_error": "In our tests on 35 oxides of early transition metals to which it gave over 4 eV, HSE06's gap was always wider than the measured one, mostly an edge of absorption, by 1.0 eV on average."}}, "run_times": {"this_property": ["HSE06 single point with band energies (16 atoms, 45 k-points, bands at 6 k-points): 16 s on 16 vCPUs (Intel Xeon).", "r²SCAN+SOC single point with band energies (16 atoms, 45 k-points, with a search for the band edges over many further k-points): 15 s on 16 vCPUs (Intel Xeon).", "Together these used 8.3 vCPU-minutes.", "Of these, the runs added for a study of the band edges with spin–orbit coupling (methods run: r²SCAN+SOC) used 4.0 vCPU-minutes.", "A calculation may also rest on runs that weren't added for it."]}}